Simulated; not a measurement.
{"formula": "CaCr2O7", "space_group": "P2_1", "property": "spontaneous polarisation and its reversal", "method": {"name": "r²SCAN, by the Berry phase along a path from a relaxed non-polar structure, at 0 K", "program": "The DFT code, with our own scripts for that structure, the path, the branch and the barrier", "known_error": "In our tests on 22 ferroelectric phases, the polarisation at 0 K was typically 28% from the one measured at finite temperature and usually too high, by half or more in all five with barriers under 5 meV per atom. At worst it was 6.6 times the measured one in SrBi₂Ta₂O₉ and 3.5 times in Sn₂P₂S₆, or 1.9 and 2.3 times other published values, which we took up only after seeing those misses. No measurement tests the barrier or the field."}, "notes": ["The polarisation is the change from the reference, a non-polar structure halfway to the reversed crystal, on the one branch that the Berry phase follows over 7 points of a path from there to the crystal, which are interpolated and not relaxed. It is the charge that this route carries, and one that moves other atoms, or turns whole molecules, can give another size or the opposite sign.", "The reference was relaxed with its symmetry held, and is given with its own axes, origin and order of sites.", "The ideal field comes from the path's steepest slope of the energy against the polarisation, with the whole crystal turning over at once. Real crystals switch at far lower fields, by moving the walls between domains, if they don't break down first.", "Of six far references that were found, DFT was given only the one that a learned potential, PET-OMat, chose after relaxing each itself. No value here is the potential's.", "References were sought only in the crystal's primitive cell. An antipolar order that needs a larger cell wasn't tried, and could lie far lower, even below the crystal.", "The remaining notes are on the crystal's structure and ground state.", "In a chromate or an alkali metal's vanadate, the gap in r²SCAN can be too wide, as four were by 15 to 23% in our tests."], "caution": "Some of these results are doubtful; see the notes after them.", "values": {"spontaneous_polarisation_μC_per_cm2": 2.5, "switching_barrier_upper_bound_meV_per_atom": 26.4, "polar_well_depth_upper_bound_meV_per_atom": -1.8, "ideal_switching_field_upper_bound_MV_per_cm": 565, "its_components_along_the_axes_μC_per_cm2": {"b": 2.5}, "quanta_between_branches_μC_per_cm2": {"b": 34.1}, "shifts_along_the_polarisation_Å": {"Ca": 0.34, "Cr1": -0.29, "Cr2": 0.32, "O1": 0.23, "O2": -0.94, "O3": 0.33, "O4": 0.34, "O5": -0.59, "O6": 0.27, "O7": 0.35}, "reference_band_gap_eV": 2.59, "reference_energy_above_the_crystal_meV_per_atom": -1.8, "reference_structure": {"space_group": "P2_1/m", "cell": {"a": 6.637, "b": 7.259, "c": 6.717, "beta": 104.08}, "sites": [["Ca", "2e", 0.0815, 0.25, 0.1363], ["Cr", "2e", 0.5598, 0.25, 0.2547], ["Cr", "2e", 0.9562, 0.25, 0.6544], ["O", "2e", 0.103, 0.25, 0.4969], ["O", "2e", 0.702, 0.25, 0.5166], ["O", "2e", 0.7236, 0.25, 0.1141], ["O", "4f", 0.0031, 0.0729, 0.8062], ["O", "4f", 0.4081, 0.0751, 0.2089]]}}, "structure": {"cell": {"a": 6.745, "b": 7.249, "c": 7.215, "beta": 104.95}, "sites": [["Ca", "2a", 0.1295, 0, 0.0324], ["Cr", "2a", 0.2485, 0.9132, 0.571], ["Cr", "2a", 0.3527, 0.4981, 0.0871], ["O", "2a", 0.1093, 0.9855, 0.7079], ["O", "2a", 0.1745, -0.0011, 0.357], ["O", "2a", 0.198, 0.3215, 0.0368], ["O", "2a", 0.2018, 0.6773, 0.0515], ["O", "2a", 0.2496, 0.6967, 0.5658], ["O", "2a", 0.494, 0.4908, 0.32], ["O", "2a", 0.4921, 0.0022, 0.0467]], "relaxed_in": "r²SCAN", "starting_structure": "a calculated one from the Alexandria database"}, "ground_state": {"method": "r²SCAN", "program": "dft", "energy_above_hull_meV_per_atom": 41, "magnetic_order": "none"}, "notes_on_the_results": {"notes": ["The shifts of the crystal's sites run from the reference to the crystal, and are measured from the mean of the O atoms. The largest shift in any direction is 1.25 Å, of O.", "Barrier to reversal: at most 26.4 meV per atom, which is the rise out of the reference, since that lies lower. The crystal needs only 24.6 meV per atom, or less, to fall into it, over a hump at 45% of the way. The points between the two are interpolated and not relaxed, and another route could be easier.", "The path has a gap at every point that was calculated.", "The search went on to far references, which take a large shear, or a shift of over 1.2 Å for some atom or 0.56 Å as a root mean square, but any that DFT was given couldn't be relaxed, or changed too far as it relaxed.", "The reference lies below the crystal, so the crystal is at best metastable."]}, "run_times": {"this_property": ["r²SCAN relaxation, 4 runs (20 atoms): from 9 s (36 k-points, 2 steps) to 34 s (30 k-points, 28 steps) on 16 vCPUs (AMD EPYC), summing to 71 s.", "r²SCAN single point, 2 runs (20 atoms): 10 s (126 k-points) and 10 s (120 k-points) on 16 vCPUs (AMD EPYC).", "r²SCAN single point with band energies, 2 runs (20 atoms, 36 k-points): 12 s (bands at 95 k-points) and 12 s (bands at 56 k-points) on 16 vCPUs (AMD EPYC).", "r²SCAN single point with band energies (20 atoms, 36 k-points, bands at 17 k-points): 21 s on 4 vCPUs (Intel Xeon).", "r²SCAN single point with Berry-phase polarisation, 7 runs (20 atoms, 4×4×4 k-mesh): 17 to 33 s each on 4 vCPUs (AMD EPYC), summing to 2.8 min.", "The learned potential PET-OMat, screening of polarisation-switching paths (20 atoms, 6 paths): 73 s on 4 vCPUs (AMD EPYC).", "Together these used 48 vCPU-minutes."]}}